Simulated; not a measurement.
{"formula": "GaN", "space_group": "P6_3mc", "property": "a dopant's or impurity's charge states, levels and formation energy", "of": {"defect": "Hg on Ga's site"}, "series": ["Guests on Ga's site in GaN (P6_3mc)", "Hg on Ga's site in different crystals"], "results": {"r²SCAN": {"method": {"name": "r²SCAN supercell at one k-point, searched from several starting structures in PBEsol, corrected for its size, and set against HSE06's band edges, with the energies of the states that are stable or nearly so from a larger supercell of 140 atoms", "program": "VASP 6.6.1 for the supercells and the alignment of the band edges, and our DFT code for the host's permittivities, gap in HSE06 and competing phases, with our own scripts for the search, the relaxations and the size correction", "known_error": "As it's run here, 23 levels of single acceptors were 0.20 eV from measured ones on average, or 48% of their mean depth, and mostly too deep. It gave no value for 1 more, which may be the harder ones. The tests of the method as it's run here weren't blind: the calculation, and our rules for which values count, were refined after results on those cases had been seen, though nothing was fitted to them. With earlier builds and no larger supercell, a blind test missed our pass mark on 15 acceptors, whose depths were 0.20 eV from measured ones on average (75% of the mean depth), and mostly too large. Formation energies were checked only for 8 interstitial 3d metals in Si, and were 0.43 eV (16%) from measured ones on average, and mostly too low.", "formation_energies": "They are VASP's, all lowered by 0.14 eV, which is our DFT code's difference from it on single points at a charge of −1, each with its own elements. That is because VASP's PAW files here are lighter."}, "values": {"host_band_gap_in_HSE06_eV": 3.21, "stable_charges": [0, -1], "transition_levels": [{"charges": "0/-1", "above_valence_band_eV": 0.93, "below_conduction_band_eV": 2.28}], "formation_energy_with_fermi_level_at_valence_band_top_eV": {"+1": 5.42, "0": 5.35, "-1": 6.29}, "formation_energy_with_fermi_level_in_mid_gap_eV": 4.68, "growth_for_these_energies": {"favours_the_defect": "most", "chemical_potentials_from_elements_at_0_K_eV": {"Hg": 0.0, "Ga": -0.27}, "in_equilibrium_with": ["elemental Hg", "N₂ gas at 1000 K and 1 bar"]}, "unpaired_electrons": {"0": 1, "-1": 0}, "capture_of_a_carrier": {"charge_before": 0, "captures": "electron", "zero_phonon_line_eV": 2.28, "relaxation_energy_eV": 0.28, "mean_phonon_energy_meV": 60, "huang_rhys_factor": 4.6, "classical_barrier_to_nonradiative_capture_eV": 3.63, "emission_peak_if_radiative_eV": 2.0, "emission_width_at_300_K_eV": 0.33}}, "bader_charges": {"method": "Bader's partition of r²SCAN's density in our DFT code, on VASP's structures and spins, in units of e. They are usually much smaller than formal charges.", "by_the_cell's_charge": {"0": {"guest": 0.72, "atom_that_it_replaces": 1.67, "nearest_neighbours": [{"element": "N", "count": 4, "mean_charge": -1.5, "in_the_perfect_crystal": -1.67}]}, "−1": {"guest": 0.65, "atom_that_it_replaces": 1.67, "nearest_neighbours": [{"element": "N", "count": 4, "mean_charge": -1.59, "in_the_perfect_crystal": -1.67}]}}}, "second_code": {"method": "Our DFT code repeated the stable states in r²SCAN as single points on VASP's structures and spins, with its own PAW files and its own energies of the elements. It then searched each for a lower electronic state, with the spin free and the atoms held. The structures, the band edges, any change in a larger supercell and any hydrogen-like estimate are taken from the first calculation, so those aren't checked.", "levels_above_valence_band": {"(0/−1)": {"VASP_eV": 0.93, "dft_eV": 0.93, "difference_as_percent_of_the_gap": -0.2}}, "formation_energy_from_the_elements_in_mid_gap": {"VASP_eV": 5.09, "dft_eV": 4.95, "difference_as_percent": -2.7}, "search_by_charge": {"0": "It found no state more than 0.05 eV lower.", "−1": "It found no state more than 0.05 eV lower."}}, "g0w0": {"method": "Our DFT code ran G₀W₀ from r²SCAN, without spin–orbit coupling, on the host's own cell, with a k-mesh of 5×5×3, and on the defect's closed shells, with the supercell's 72 sites and one k-point. A closed shell's quasiparticle gives the level with the atoms held, and our own code corrects that for the cell's size, taking its charge as a point. VASP's energy of the relaxation that follows is added where an electron leaves, and subtracted where one arrives. A level that takes several electrons at once is the mean of its steps. These levels weren't converged in the cell's size or checked against measurements, and a d or f level can depend strongly on the functional from which G₀W₀ starts.", "host's_gap_eV": 3.54, "levels": {"(0/−1)": {"r²SCAN's_level_as_percent_of_HSE06's_gap": 29, "G₀W₀'s_level_above_its_valence_band_eV": 0.85, "as_percent_of_its_gap": 24, "steps": [{"from_charge": -1, "to_charge": 0, "G₀W₀'s_level_with_the_atoms_held_eV": 0.84, "r²SCAN's_relaxation_energy_in_the_first_supercell_eV": 0.28, "change_in_a_larger_supercell_eV": -0.27}]}}}}, "HSE06": {"method": {"name": "HSE06 supercell at one k-point, with the atoms relaxed from where r²SCAN left them after a search in PBEsol, and corrected for its size, with r²SCAN's changes of energy in a larger supercell of 140 atoms", "program": "Our DFT code, after the semilocal runs in VASP 6.6.1, with our own scripts for the search, the relaxations and the size correction", "known_error": "As it's run here, 22 levels of single acceptors were 0.12 eV from measured ones on average, or 29% of their mean depth. It gave no value for 2 more, which may be the harder ones. The tests of the method as it's run here weren't blind: the calculation, and our rules for which values count, were refined after results on those cases had been seen, though nothing was fitted to them."}, "values": {"host_band_gap_eV": 3.21, "stable_charges": [1, 0, -1], "transition_levels": [{"charges": "+1/0", "above_valence_band_eV": 0.19, "below_conduction_band_eV": 3.02}, {"charges": "0/-1", "above_valence_band_eV": 0.7, "below_conduction_band_eV": 2.52}], "capture_of_a_carrier": {"charge_before": 0, "captures": "electron", "zero_phonon_line_eV": 2.52, "relaxation_energy_eV": 0.38, "mean_phonon_energy_meV": 60, "huang_rhys_factor": 6.3, "classical_barrier_to_nonradiative_capture_eV": 3.03, "emission_peak_if_radiative_eV": 2.14, "emission_width_at_300_K_eV": 0.39}}}, "DD-RSH-CAM": {"method": {"name": "DD-RSH-CAM supercell at one k-point, with the atoms relaxed from where r²SCAN left them after a search in PBEsol, and corrected for its size, with r²SCAN's changes of energy in a larger supercell of 140 atoms", "program": "Our DFT code, after the semilocal runs in VASP 6.6.1, with our own scripts for the search, the relaxations and the size correction", "known_error": "As it's run here, 20 levels of single acceptors were 0.53 eV from measured ones on average, or 122% of their mean depth, and mostly too deep. We count that as a miss. It gave no value for 4 more, which may be the harder ones. The tests of the method as it's run here weren't blind: the calculation, and our rules for which values count, were refined after results on those cases had been seen, though nothing was fitted to them."}, "values": {"host_band_gap_eV": 3.63, "stable_charges": [1, 0, -1], "transition_levels": [{"charges": "+1/0", "above_valence_band_eV": 0.58, "below_conduction_band_eV": 3.05}, {"charges": "0/-1", "above_valence_band_eV": 1.1, "below_conduction_band_eV": 2.53}], "capture_of_a_carrier": {"charge_before": 0, "captures": "electron", "zero_phonon_line_eV": 2.53, "relaxation_energy_eV": 0.45, "mean_phonon_energy_meV": 59, "huang_rhys_factor": 7.7, "classical_barrier_to_nonradiative_capture_eV": 2.41, "emission_peak_if_radiative_eV": 2.08, "emission_width_at_300_K_eV": 0.42}}}}, "agreement": "The functionals r²SCAN, HSE06 and DD-RSH-CAM agree that this defect can turn negative (an acceptor level), but not on whether it can also turn positive (a donor level): in r²SCAN it is stable at a charge of 0 and −1; in HSE06 and DD-RSH-CAM at +1, 0 and −1. A level counts here however deep it is, and needn't dope the crystal. Of the levels that can be compared, (+1/0) differs most: HSE06 and DD-RSH-CAM put it 6% and 16% of the way up their gaps, and differ by 10% of the gap. These results aren't independent: the hybrids start from r²SCAN's structures and spins, or from each other's, and try no other charge, and r²SCAN takes HSE06's band edges.", "formation_energy_from_the_elements_in_mid_gap": {"about": "The guest comes from its element at 0 K, and any atom that it replaces returns to its own, so no compound limits their chemical potentials. The Fermi level is in the middle of HSE06's gap, and each method has its own lowest charge there. The elements have r²SCAN's structures and magnetic orders in each method, but for weak moments and moves worth under 0.05 eV, and any change that r²SCAN found in a larger supercell is added in each. Unless it's noted otherwise, the r²SCAN and rev-vdW-DF2 values are VASP's, shifted by our DFT code's difference from it on single points in r²SCAN. The HSE06 value comes from the same code and supercells as its levels, with no dispersion forces. The rev-vdW-DF2 value comes from single points in VASP on r²SCAN's structures and spins, at each charge within 0.5 eV of the lowest in r²SCAN. HSE06's and rev-vdW-DF2's formation energies haven't been checked against measurements.", "r²SCAN": {"program": "VASP, shifted towards our DFT code", "charge": -1, "energy_eV": 4.95}, "HSE06": {"program": "our DFT code", "charge": -1, "energy_eV": 4.93, "by_charge_with_fermi_level_at_valence_band_top_eV": {"+1": 5.65, "0": 5.84, "−1": 6.53}}, "rev-vdW-DF2": {"program": "VASP, shifted towards our DFT code", "charge": -1, "energy_eV": 4.71}, "agreement": {"on_the_sign": "they agree", "spread_eV": 0.24, "spread_as_percent_of_the_mean_size": 5}}, "explaining_quantities": {"about": "These are for the first supercell, and the charges that came out stable, except those whose energy is only an estimate. Each functional relaxes from the last one's structure, and stops once it's predicted to gain under 8 meV more (16 in r²SCAN, after its first step), so distances may be a few hundredths of an Å off its own minimum, or still the last one's. One k-point can split bonds that should be equal, by as much as 6% for a soft centre in a narrow gap, and so a splitting of that size doesn't show a real distortion. A guest's move off its site may be false too. Orbitals are Kohn–Sham ones at the supercell's one k-point, which misses the band edges, and count from that functional's own valence-band top with no correction for the cell's charge, so they aren't transition levels. The nearest atoms needn't all be bonded.", "host_band_edges_on_r²SCAN's_structure_with_the_mean_potentials_aligned": {"r²SCAN": {"valence_band_top_eV": 0.0, "conduction_band_bottom_eV": 2.33}, "HSE06": {"valence_band_top_eV": -0.56, "conduction_band_bottom_eV": 2.65}}, "host_static_permittivity_in_r²SCAN_principal_values": [9.6, 9.6, 10.6], "r²SCAN": {"moments_and_shares": "within VASP's atomic spheres", "nearest_atoms_of_the_replaced_atom_Å": {"N": [1.95, 1.95, 1.95, 1.95]}, "by_charge": {"0": {"nearest_atoms_Å": {"N": [2.19, 2.2, 2.21, 2.26]}, "guest_off_its_site_Å": 0.09, "largest_move_of_a_host_atom_Å": 0.31, "the_cell's_moment_μB": 1, "moment_on_the_guest_μB": 0.08, "highest_filled_orbital": {"eV": 0.08, "percent_on_the_guest": 13}, "lowest_empty_orbital": {"eV": 0.48, "percent_on_the_guest": 15}}, "-1": {"nearest_atoms_Å": {"N": [2.22, 2.23, 2.23, 2.24]}, "guest_off_its_site_Å": 0.09, "largest_move_of_a_host_atom_Å": 0.35, "the_cell's_moment_μB": 0, "highest_filled_orbital": {"eV": 0.51, "percent_on_the_guest": 15}, "lowest_empty_orbital": {"eV": 3.36, "percent_on_the_guest": 2}}}}, "HSE06": {"moments_and_shares": "Hirshfeld's and Voronoi's, in our DFT code", "nearest_atoms_of_the_replaced_atom_Å": {"N": [1.95, 1.95, 1.95, 1.95]}, "by_charge": {"+1": {"nearest_atoms_Å": {"N": [2.13, 2.16, 2.2, 2.23]}, "guest_off_its_site_Å": 0.09, "largest_move_of_a_host_atom_Å": 0.25, "the_cell's_moment_μB": 2, "moment_on_the_guest_μB": 0.21, "highest_filled_orbital": {"eV": -0.23, "percent_on_the_guest": 9}, "lowest_empty_orbital": {"eV": 0.66, "percent_on_the_guest": 13}}, "0": {"nearest_atoms_Å": {"N": [2.17, 2.17, 2.17, 2.27]}, "guest_off_its_site_Å": 0.1, "largest_move_of_a_host_atom_Å": 0.28, "the_cell's_moment_μB": 1, "moment_on_the_guest_μB": 0.1, "highest_filled_orbital": {"eV": 0.07, "percent_on_the_guest": 10}, "lowest_empty_orbital": {"eV": 1.2, "percent_on_the_guest": 12}}, "-1": {"nearest_atoms_Å": {"N": [2.19, 2.19, 2.19, 2.2]}, "guest_off_its_site_Å": 0.06, "largest_move_of_a_host_atom_Å": 0.29, "the_cell's_moment_μB": 0, "highest_filled_orbital": {"eV": 0.45, "percent_on_the_guest": 12}, "lowest_empty_orbital": {"eV": 4.25, "percent_on_the_guest": 3}}}}, "DD-RSH-CAM": {"moments_and_shares": "Hirshfeld's and Voronoi's, in our DFT code", "nearest_atoms_of_the_replaced_atom_Å": {"N": [1.95, 1.95, 1.95, 1.95]}, "by_charge": {"+1": {"nearest_atoms_Å": {"N": [2.11, 2.19, 2.21, 2.28]}, "guest_off_its_site_Å": 0.13, "largest_move_of_a_host_atom_Å": 0.28, "the_cell's_moment_μB": 2, "moment_on_the_guest_μB": 0.17, "highest_filled_orbital": {"eV": -0.16, "percent_on_the_guest": 10}, "lowest_empty_orbital": {"eV": 1.5, "percent_on_the_guest": 12}}, "0": {"nearest_atoms_Å": {"N": [2.17, 2.17, 2.18, 2.3]}, "guest_off_its_site_Å": 0.11, "largest_move_of_a_host_atom_Å": 0.29, "the_cell's_moment_μB": 1, "moment_on_the_guest_μB": 0.09, "highest_filled_orbital": {"eV": 0.11, "percent_on_the_guest": 10}, "lowest_empty_orbital": {"eV": 2.03, "percent_on_the_guest": 12}}, "-1": {"nearest_atoms_Å": {"N": [2.19, 2.2, 2.2, 2.2]}, "guest_off_its_site_Å": 0.06, "largest_move_of_a_host_atom_Å": 0.3, "the_cell's_moment_μB": 0, "highest_filled_orbital": {"eV": 0.46, "percent_on_the_guest": 11}, "lowest_empty_orbital": {"eV": 4.78, "percent_on_the_guest": 2}}}}}, "structure": {"host": {"relaxed_in": "r²SCAN", "relaxed_by": "our DFT code", "cell": {"a": 3.184, "c": 5.184}, "sites": [["Ga", "2b", "1/3", "2/3", 0], ["N", "2b", "1/3", "2/3", 0.3768]], "starting_structure": "a calculated one from the Materials Project"}, "defect_in_r²SCAN": {"supercell_vectors_Å": [[9.552, 0.0, 0.0], [4.776, 8.272, 0.0], [0.0, 0.0, 10.369]], "the_16_nearest_atoms_from_the_guest_by_charge_Å": {"0": [["N", -0.04, -0.03, 2.19], ["N", -0.06, 2.04, -0.82], ["N", 1.74, -1.08, -0.82], ["N", -1.82, -1.06, -0.82], ["Ga", 1.56, 2.75, -0.07], ["Ga", 3.16, -0.03, -0.07], ["Ga", -0.05, 1.83, 2.58], ["Ga", 1.57, -0.97, 2.58], ["Ga", -1.64, 2.76, -0.07], ["Ga", -1.66, -0.97, 2.58], ["Ga", 1.57, -2.81, -0.07], ["Ga", -3.24, -0.01, -0.06], ["Ga", -1.63, -2.82, -0.06], ["Ga", -0.05, 1.83, -2.72], ["Ga", 1.57, -0.97, -2.72], ["N", -0.04, -0.03, -3.31]], "-1": [["N", -0.02, -0.02, 2.22], ["N", -0.02, 2.07, -0.82], ["N", 1.78, -1.06, -0.82], ["N", -1.8, -1.05, -0.82], ["Ga", -0.02, 1.84, 2.57], ["Ga", 1.59, -0.95, 2.57], ["Ga", 1.57, 2.76, -0.09], ["Ga", 3.18, -0.03, -0.09], ["Ga", -1.63, -0.95, 2.57], ["Ga", -1.61, 2.75, -0.08], ["Ga", 1.58, -2.78, -0.08], ["Ga", -3.21, -0.03, -0.09], ["Ga", -1.62, -2.78, -0.09], ["Ga", -0.02, 1.84, -2.7], ["Ga", 1.58, -0.95, -2.7], ["Ga", -1.63, -0.95, -2.7]]}}}, "notes": {"on all the methods": ["Charges from +1 to −1 were calculated, in a supercell of 72 atoms whose images lie 9.6 Å apart. There, at one mean-value k-point, away from Γ, VASP relaxed 23 defect structures with PBEsol, and then, with r²SCAN, the best at each charge that the defect held. A relaxation stops, often at its first step in the second functional, once it is predicted to gain under 4 meV more in the first or 8 meV in the second (16 after its first step), and that gain is counted. One that runs out of steps may have up to 50 meV left. The size correction (after Kumagai and Oba) uses a static permittivity of 9.6 to 10.6 by axis. Of the structures in PBEsol, 12 began from random distortions, at charges of +1, 0 and −1. Where PBEsol left other forms near the best there, the lowest few were relaxed in r²SCAN too. That stage found no clearly lower state that is counted.", "Only the nearest neighbours are listed, so longer bonds may be left out.", "Every value leaves out spin–orbit coupling, which in r²SCAN hardly changes the host's gap.", "The host was relaxed with its symmetry kept. On a coarser k-mesh that both codes took, VASP's gap with the supercell's PAW files differs from our DFT code's in HSE06 by −0.009 eV (−0.3%), and in DD-RSH-CAM by −0.003 eV (−0.1%).", "DD-RSH-CAM's share of exact exchange comes from the electronic permittivity in r²SCAN, and wasn't made self-consistent. Fitted to the screening in the random-phase approximation on r²SCAN's bands, its inverse range is 1.44 Å⁻¹.", "The search can still miss a lower structure. In 91 settled defects of a random sample, twelve further random starting structures at each charge that they held lowered the least energy at some Fermi level by over 0.1 eV in 11, in r²SCAN's first supercell. The median of those falls was 0.4 eV (17% of the gap), and the largest 1.9 eV. Counting unstable charges too, 27 of 424 states fell by over 0.1 eV. This record's values include no such further random structures.", "To scale any error here, 0.1 eV is 3.1% of this crystal's gap in HSE06. The tests and other runs of ours that the methods' notes cite mostly used earlier builds of the programs."], "on r²SCAN": ["Aligned by the mean electrostatic potential, HSE06's valence-band top lies 0.56 eV below r²SCAN's, and its conduction-band bottom 0.32 eV above r²SCAN's, whose gap is 2.33 eV with the supercell's settings. Unless it is said below, a deep level stays put while those edges move, so its depth changes by that edge's shift.", "With r²SCAN, VASP also relaxed the states that are stable or nearly so in a larger supercell, of 140 atoms whose images lie 12.2 Å apart, and corrected them likewise. That changed their energies by +0.09 eV at +1, +0.11 eV at 0, +0.16 eV at 0 with the hole trapped and −0.16 eV at −1. The results include those changes, while the structures are the first cell's. Any other charge takes the change of the nearest one that was repeated without a trapped carrier. Counting from the valence-band top, the first cell alone gave (0/−1) at 1.20 eV. A still larger cell might move (0/−1) and the formation energy by up to as much again, either way.", "No positive state was found to be stable in the gap (though the crossing (+1/0) lies only 0.07 eV inside the valence band).", "At a charge of −1, it has 4 N at 2.23 Å, where Ga had 4 N at 1.95 Å. At a charge of 0, with one unpaired electron and 38% of the atoms' spin on one N, it has 4 N at 2.19 to 2.26 Å, where Ga had 4 N at 1.95 Å.", "At a charge of 0 the defect can capture an electron from the conduction-band bottom, which frees 2.28 eV. The atoms then move, by 0.9 amu^½ Å in mass-weighted distance, and give 0.28 eV to phonons, so the emission peaks at 2.00 eV. That relaxation includes its change of −0.04 eV from the first supercell to the larger one in r²SCAN, since that cell changed the two charges' energies unequally. Of the first supercell's 0.32 eV, 0.16 eV is the correction for the cell's size, mostly for the ions' polarisation beyond it. The motion and its forces are only those within the cell. By the forces that set off that motion, the phonons' mean energy is 60 meV, and so the Huang–Rhys factor is 4.6. That makes the band 0.30 eV wide at half its height in the cold, and 0.33 eV at 300 K. The two states' parabolas cross 3.6 eV up, which is the classical barrier to capture without light. Any error in HSE06's gap passes into these energies. Stiff modes rule the phonons' mean energy, so the Huang–Rhys factor is a lower bound. In our tests of an earlier version of this method in GaN, emission peaks were 0.15 to 0.9 eV too low, or 4 to 26% of its gap.", "N₂ is taken as no richer than at 1000 K and 1 bar, and all else is at 0 K.", "The supercell's shape and volume were held, and the strain around this Hg reaches its images, so the formation energies may be too high or too low.", "At a charge of +1, where it isn't stable, the last carriers may be the band's own, which only so small a cell holds near the defect. HSE06 often makes so wide a gap too narrow, by a few tenths of an eV or, in the widest, by over 2 eV, so levels may lie further from one edge or both than is given, and one just inside the true gap may be missed. The edges' error also passes into the formation energies of charged states, and of those with a shallow or localised carrier.", "The chemical potentials rest on energies at 0 K in r²SCAN, by our DFT code, of the elements, the host and any competing phases, each relaxed within its symmetry and searched for lower magnetic states in small cells. Those phases were picked from lists of known and predicted crystals by earlier calculations and learned potentials' estimates, so one may have been missed. Unmeasured cells that seem to be only the host with a little of the guest weren't counted."], "on HSE06": ["Our DFT code then relaxed the perfect cell and four of the defect's structures in HSE06, on the same lattice. The perfect cell's atoms hardly moved. The valence-band top and the gap of 3.21 eV are HSE06's by our DFT code for the crystal's own cell, whose atoms were relaxed likewise, but on a k-mesh and with its symmetry kept. That hardly changed the gap.", "The study in r²SCAN doesn't give +1 as a stable charge. In the hybrid, our test of the orbitals doesn't show the last carriers there to be the band's own. They may still lie largely on the host's atoms, so that charge is less sure.", "At each structure's end our DFT code searched for a lower electronic state, with the net spin free. The atoms were held in that search, so it can miss a state that is lower only once they have moved. For the states that count it found none more than 0.03 eV lower.", "With r²SCAN, VASP also relaxed the states that are stable or nearly so in a larger supercell, of 140 atoms whose images lie 12.2 Å apart, and corrected them likewise. That changed their energies by +0.09 eV at +1, +0.11 eV at 0 and −0.16 eV at −1. HSE06 wasn't run in that cell, and its energies at those charges are given the same changes. A still larger cell might move a level by up to as much again, either way. Any other charge takes the change of the nearest one that was repeated without a trapped carrier. Where its own hole is spread and not trapped, that state takes the change of the one without it.", "As the Fermi level rises through the gap, the defect's charge goes from +1 to 0, then −1. (+1/0) lies 0.19 eV above the valence-band top and 3.02 eV below the conduction-band bottom. (0/−1) lies 0.70 eV above the valence-band top and 2.52 eV below the conduction-band bottom.", "Counting from the valence-band top, the study from r²SCAN's energies, in the same gap, has (0/−1) at 0.93 eV.", "At a charge of −1, it has 4 N at 2.19 Å, where Ga had 4 N at 1.95 Å. At a charge of 0, with one unpaired electron and 45% of the atoms' spin on one N, it has 4 N at 2.17 to 2.27 Å, where Ga had 4 N at 1.95 Å. At a charge of +1, with two unpaired electrons and 64% of the atoms' spin on three N and one Hg, it has 4 N at 2.13 to 2.23 Å, where Ga had 4 N at 1.95 Å.", "The defect's own relaxation in HSE06 gained 0.04 eV at +1, 0.01 eV at 0 and 0.02 eV at −1.", "At a charge of 0 the defect can capture an electron from the conduction-band bottom, which frees 2.52 eV. The atoms then move, by 1.3 amu^½ Å in mass-weighted distance, and give 0.38 eV to phonons, so the emission peaks at 2.14 eV. Of that relaxation, 0.16 eV is the correction for the cell's size, mostly for the ions' polarisation beyond it. The motion and its forces are only those within the cell. By the forces that set off that motion, the phonons' mean energy is 60 meV, and so the Huang–Rhys factor is 6.3. That makes the band 0.36 eV wide at half its height in the cold, and 0.39 eV at 300 K. The two states' parabolas cross 3.0 eV up, which is the classical barrier to capture without light. Any error in HSE06's gap passes into these energies. Stiff modes rule the phonons' mean energy, so the Huang–Rhys factor is a lower bound. This hybrid's light, as it's calculated here, wasn't checked against measurement.", "HSE06 often makes so wide a gap too narrow, by a few tenths of an eV or, in the widest, by over 2 eV, so levels may lie further from one edge or both than is given, and one just inside the true gap may be missed.", "The search can miss holes that are trapped on separate anions, and the hybrid was given a further start for them only where its notes say so, on one choice of atoms. So a state with several holes may lie lower than any here, by some tenths of an eV or more, which would move or add levels on the valence band's side."], "on DD-RSH-CAM": ["Our DFT code then relaxed the perfect cell and four of the defect's structures in DD-RSH-CAM, on the same lattice. The perfect cell's atoms hardly moved. The valence-band top and the gap of 3.63 eV are DD-RSH-CAM's by our DFT code for the crystal's own cell, whose atoms were relaxed likewise, but on a k-mesh and with its symmetry kept. That hardly changed the gap. DD-RSH-CAM's share of exact exchange falls from 100% at short range to 18% at long range, which is the inverse of the crystal's electronic permittivity, and is half way between at 0.3 Å.", "The study in r²SCAN doesn't give +1 as a stable charge. In the hybrid, our test of the orbitals doesn't show the last carriers there to be the band's own. They may still lie largely on the host's atoms, so that charge is less sure.", "At each structure's end our DFT code searched for a lower electronic state, with the net spin free. The atoms were held in that search, so it can miss a state that is lower only once they have moved. For the states that count it found none more than 0.03 eV lower.", "With r²SCAN, VASP also relaxed the states that are stable or nearly so in a larger supercell, of 140 atoms whose images lie 12.2 Å apart, and corrected them likewise. That changed their energies by +0.09 eV at +1, +0.11 eV at 0 and −0.16 eV at −1. DD-RSH-CAM wasn't run in that cell, and its energies at those charges are given the same changes. A still larger cell might move a level by up to as much again, either way. Any other charge takes the change of the nearest one that was repeated without a trapped carrier. Where its own hole is spread and not trapped, that state takes the change of the one without it.", "As the Fermi level rises through the gap, the defect's charge goes from +1 to 0, then −1. (+1/0) lies 0.58 eV above the valence-band top and 3.05 eV below the conduction-band bottom. (0/−1) lies 1.10 eV above the valence-band top and 2.53 eV below the conduction-band bottom.", "Counting from the valence-band top, the study from r²SCAN's energies, in HSE06's gap of 3.2 eV, has (0/−1) at 0.93 eV. That puts (0/−1) 2.28 eV below HSE06's conduction-band bottom.", "At a charge of −1, it has 4 N at 2.20 Å, where Ga had 4 N at 1.95 Å. At a charge of 0, with one unpaired electron and 53% of the atoms' spin on one N, it has 4 N at 2.17 to 2.30 Å, where Ga had 4 N at 1.95 Å. At a charge of +1, with two unpaired electrons and 66% of the atoms' spin on three N, it has 4 N at 2.11 to 2.28 Å, where Ga had 4 N at 1.95 Å.", "The defect's own relaxation in DD-RSH-CAM gained 0.08 eV at +1, 0.03 eV at 0 and 0.02 eV at −1.", "At a charge of 0 the defect can capture an electron from the conduction-band bottom, which frees 2.53 eV. The atoms then move, by 1.5 amu^½ Å in mass-weighted distance, and give 0.45 eV to phonons, so the emission peaks at 2.08 eV. Of that relaxation, 0.16 eV is the correction for the cell's size, mostly for the ions' polarisation beyond it. The motion and its forces are only those within the cell. By the forces that set off that motion, the phonons' mean energy is 59 meV, and so the Huang–Rhys factor is 7.7. That makes the band 0.38 eV wide at half its height in the cold, and 0.42 eV at 300 K. The two states' parabolas cross 2.4 eV up, which is the classical barrier to capture without light. Any error in DD-RSH-CAM's gap passes into these energies. Stiff modes rule the phonons' mean energy, so the Huang–Rhys factor is a lower bound. This hybrid's light, as it's calculated here, wasn't checked against measurement.", "The search can miss holes that are trapped on separate anions, and the hybrid was given a further start for them only where its notes say so, on one choice of atoms. So a state with several holes may lie lower than any here, by some tenths of an eV or more, which would move or add levels on the valence band's side."]}, "run_times": ["HSE06 single point, with a search for lower states, in our DFT code (72 atoms): 183 s on 8 vCPUs (AMD EPYC).", "HSE06 relaxation, with a search for lower states, in our DFT code (72 atoms): 93 s on 8 vCPUs (AMD EPYC).", "HSE06 band edges of the host in our DFT code (4 atoms): 6 s on 16 vCPUs (AMD EPYC).", "HSE06 relaxation of the host's own cell in our DFT code (4 atoms): 14 s on 8 vCPUs (Intel Xeon).", "HSE06 band edges of the host in our DFT code (4 atoms): 13 s on 8 vCPUs (AMD EPYC).", "HSE06 relaxation, with a search for lower states, in our DFT code (72 atoms): 34 s on one H100.", "HSE06 relaxation, with a search for lower states, in our DFT code, 3 runs (72 atoms): 19 to 21 s each on one H200.", "DD-RSH-CAM single point, with a search for lower states, in our DFT code (72 atoms): 326 s on 8 vCPUs (AMD EPYC).", "DD-RSH-CAM relaxation, with a search for lower states, in our DFT code (72 atoms): 157 s on 8 vCPUs (AMD EPYC).", "DD-RSH-CAM band edges of the host in our DFT code (4 atoms): 7 s on 16 vCPUs (AMD EPYC).", "DD-RSH-CAM relaxation of the host's own cell in our DFT code (4 atoms): 15 s on 8 vCPUs (AMD EPYC).", "DD-RSH-CAM band edges of the host in our DFT code (4 atoms): 21 s on 8 vCPUs (Intel Xeon).", "DD-RSH-CAM relaxation, with a search for lower states, in our DFT code, 2 runs (72 atoms): 32 to 44 s each on one H200.", "DD-RSH-CAM relaxation, with a search for lower states, in our DFT code, 2 runs (72 atoms): 30 to 33 s each on one H100.", "HSE06 single point, with a search for lower states, in our DFT code (72 atoms): 15 s on one H100.", "DD-RSH-CAM single point, with a search for lower states, in our DFT code (72 atoms): 14 s on one H100.", "HSE06 single point of a reference in our DFT code, 2 runs (1 to 4 atoms): 19 to 38 s each on 8 vCPUs (AMD EPYC).", "r²SCAN single point, with a search for lower states, in our DFT code, 3 runs (72 atoms): 25 to 39 s each on 8 vCPUs (AMD EPYC).", "r²SCAN single point of a reference in our DFT code, 2 runs (1 to 4 atoms): 4 to 5 s each on 8 vCPUs (AMD EPYC).", "G₀W₀ of the host in our DFT code (4 atoms): 4 s on 32 vCPUs (AMD EPYC).", "G₀W₀ of a doped supercell in our DFT code (72 atoms): 43 s on 16 vCPUs (AMD EPYC)."]}